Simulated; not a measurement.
{"formula": "C10H14Cl2N4O7P2", "space_group": "C2/c", "property": "point defect", "of": {"defect": "H vacancy", "site": ["H", "8f", 0.2277, 0.3175, 0.8852]}, "method": {"name": "r²SCAN+rVV10 supercell at one k-point, searched from several starting structures in PBEsol, corrected for its size, and set against HSE06's band edges", "program": "VASP 6.6.1, with our DFT code for the band edges and the permittivity, and pydefect 0.10.1 for the correction"}, "notes": ["The remaining notes are on the crystal's structure and ground state.", "In a crystal of molecules, the gap in r²SCAN+rVV10 was typically 35 to 45% narrower than by G₀W₀ in our tests."], "caution": "Some of these results are doubtful; see the notes after them.", "values": {"stable_charges": null, "transition_levels": null, "formation_energy_with_fermi_level_at_valence_band_top_eV": null, "formation_energy_with_fermi_level_in_mid_gap_eV": null}, "structure": {"cell": {"a": 16.771, "b": 11.08, "c": 11.107, "beta": 129.59}, "sites": [["C", "8f", 0.1222, 0.1736, 0.4041], ["C", "8f", 0.123, 0.2126, 0.1937], ["C", "8f", 0.1276, 0.2993, 0.4312], ["C", "8f", 0.1315, 0.334, 0.2214], ["C", "8f", 0.1325, 0.3783, 0.3411], ["H", "8f", 0.1041, 0.0445, 0.2515], ["H", "8f", 0.1249, 0.0013, 0.4709], ["H", "8f", 0.119, 0.1731, 0.1008], ["H", "8f", 0.1096, 0.1125, 0.5664], ["H", "8f", 0.129, 0.3298, 0.5253], ["H", "8f", 0.1374, 0.475, 0.3605], ["H", "8f", 0.2277, 0.3175, 0.8852], ["P", "8f", 0.1023, 0.1914, 0.7986], ["O", "4e", 0, 0.7415, 0.25], ["O", "8f", 0.0682, 0.0935, 0.6807], ["O", "8f", 0.1573, 0.2962, 0.7824], ["O", "8f", 0.1662, 0.148, 0.9651], ["N", "8f", 0.1213, 0.0909, 0.4892], ["N", "8f", 0.1182, 0.1363, 0.2837], ["Cl", "8f", 0.1421, 0.4304, 0.1105]], "relaxed_in": "r²SCAN+rVV10", "starting_structure": "a measured one from the Crystallography Open Database"}, "ground_state": {"method": "r²SCAN+rVV10", "program": "our DFT code", "energy_above_hull_meV_per_atom": 172, "magnetic_order": "none"}, "notes_on_the_results": {"notes": ["Charges from +3 to −1 were calculated, in a supercell of 78 atoms whose images lie 10.1 Å apart. There, at one mean-value k-point, away from Γ, VASP relaxed seven defect structures with PBEsol, and then, with r²SCAN+rVV10, the best at each charge that the defect held. A relaxation stops, often at its first step in the second functional, once it is predicted to gain under 4 meV more in the first or 8 meV in the second, and that gain is counted. One that runs out of steps may have up to 50 meV left. The size correction (after Kumagai and Oba) uses a static permittivity of 3.9 to 4.7 by axis. Of three sites it is on the one that is lowest at a charge of +1, by 0.12 and 0.51 eV in PBEsol. Its other charges were started only there, and on another site its levels may differ. Of the seven sites that H has, only three were calculated.", "The band edges are HSE06's, by our DFT code, 3.6 eV apart. Aligned by the mean electrostatic potential, HSE06's valence-band top lies 0.40 eV below r²SCAN+rVV10's, and its conduction-band bottom 0.43 eV above r²SCAN+rVV10's, whose gap is 2.78 eV with the supercell's settings. Unless it is said below, a deep level stays put while those edges move, so its depth changes by that edge's shift.", "The defect's levels aren't settled, since at a charge of +3 the whole cell rearranged. Started from the same rearrangement, the perfect supercell gains nothing that matters in PBEsol, so the rearrangement is the defect's own, and reaches too far for this cell.", "The study goes on without counting those runs of the defect, so none of the numbers below is settled. That leaves no calculated state at a charge of +3, though one there may be stable. It may lie far lower, so any formation energy below may be far too high, and any charge beyond those that were calculated is a guess. As the Fermi level rises through the gap, the defect's charge goes from 0 to −1. (0/−1) lies 1.73 eV above the valence-band top and 1.88 eV below the conduction-band bottom: its hole traps itself on and around one N (one with 1 C and 2 H neighbours). That comes from the closed shell's own orbital, counted from the band edge, which avoids the self-interaction that spreads such a carrier. This level moves with that edge, so HSE06's shift is no part of its depth. In our tests a carrier that spreads this far over its neighbours came out 0.2 to 0.3 eV too deep in a cell of the usual size.", "At a charge of −1, its nearest O (at first 1.02 Å away) moves about 0.4 Å outwards. At a charge of 0 the defect has the trapped hole. 33% of its orbital is on one N, with 31% in all on two C, 12% on one Cl and 10% on another N, up to 5.7 Å away. The first N's 2 bonds to H, of 1.03 Å, lengthen by 0.02 Å, and its bond to C, of 1.33 Å, hardly changes. Another bond of 1.11 Å, between one H and one N, lengthens by 0.55 Å. Farther out, one H at 2.53 Å moves most, by 0.58 Å.", "Formation energy, not settled: 1.01 eV with the Fermi level in mid-gap (1.09 eV at the valence-band top and −0.79 eV at the conduction-band bottom), with a chemical potential, counted from the element at 0 K, of −0.81 eV for H, in equilibrium with solid NH₄Cl from the Materials Project, solid HPO₃ from our own calculations and solid (NH₄)₄P₄O₁₂ from the Materials Project. By these energies the crystal can't form from Cl₂, H₂, N₂ and O₂ at 1000 K and 1 bar (−1.20 eV for Cl, −0.71 eV for H, −1.03 eV for N and −1.10 eV for O), so, of the growths that its competing phases allow, the one that needs the least of those gases is taken, whether or not it is the best. Where the energy is below zero, the defect would form until it had moved the Fermi level. These energies put the crystal 171 meV per atom above its competing phases of other formulas, so it is taken as level with them, which narrows the chemical potentials' range or fixes them.", "At a charge of 0 the defect can capture an electron from the conduction-band bottom, which frees 1.88 eV. Its luminescence isn't settled, since its levels aren't, so these numbers are only for information. The atoms then move, by 2.6 amu^½ Å in mass-weighted distance, and give 0.53 eV to phonons, so the emission peaks at 1.35 eV. Of that relaxation, 0.30 eV is the correction for the cell's size, mostly for the ions' polarisation beyond it. The motion and its forces are only those within the cell. By the forces that set off that motion, the phonons' mean energy is 168 meV, and so the Huang–Rhys factor is 3.1. That makes the band 0.70 eV wide at half its height in the cold, and 0.70 eV at 300 K. The two states' parabolas cross 0.85 eV up, which is the classical barrier to capture without light. Any error in HSE06's gap passes into these energies.", "At a charge of +3 at least one starting structure didn't settle, or rearranged the whole cell, and is left out."], "on_the_method": {"known_error": "This sort of defect wasn't checked systematically, but donors' levels deeper than 0.1 eV were 0.4 eV from measured ones on average, and anion vacancies' 0.6 eV; formation energies were 0.5 eV off for Schottky and Frenkel pairs, nearly all in halides, and a like calculation of neutral oxygen vacancies was 0.8 eV off."}}, "run_times": {"this_property": ["Our DFT code, r²SCAN single point, 2 runs (78 atoms): 9 s (16 k-points) and 25 s (60 k-points) on 16 vCPUs (Intel Xeon).", "Our DFT code, r²SCAN single point with band energies, 3 runs (78 atoms): from 20 s (3×3×3 k-mesh, bands at 4 k-points) to 31 s (16 k-points, bands at 25 k-points) on 16 vCPUs (Intel Xeon), summing to 77 s.", "Our DFT code, HSE06 single point with band energies (78 atoms, 16 k-points, bands at 1 k-point): 4.8 min on 32 vCPUs (Intel Xeon).", "Our DFT code, r²SCAN DFPT Γ-point phonons, permittivity and Born charges with their ground state (78 atoms, 24 k-points, further k-points of its own for the field's response): 9.4 min on 16 vCPUs (Intel Xeon).", "pydefect, finite-size charge corrections, 23 runs: 2 to 5 s each on 4 vCPUs, summing to 69 s.", "Its runs, timed or not, include those on the perfect crystal, and any on an element, but not those behind its hull of competing phases."]}}